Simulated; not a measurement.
{"formula": "Sr3AsP", "space_group": "P2_1/c", "property": "band gap", "method": {"name": "HSE06, without phonons or spin–orbit coupling, but for the values that name the coupling", "program": "dft", "known_error": "In our tests on 150 semiconductors to which it gave 1 to 4 eV, HSE06 missed the measured gap by 0.3 eV on average, and was up to about 1 eV too narrow in ionic ones."}, "values": {"band_gap_eV": 1.15, "gap_type": "direct", "valence_top_at": "Γ", "conduction_bottom_at": "Γ", "least_direct_gap_eV": 1.15, "band_gap_with_spin_orbit_eV": 1.14}, "structure": {"cell": {"a": 8.875, "b": 8.351, "c": 8.576, "beta": 98.25}, "sites": [["Sr", "4e", 0.0609, 0.009, 0.2241], ["Sr", "4e", 0.2775, 0.1129, 0.5882], ["Sr", "4e", 0.3754, 0.6969, 0.4965], ["As", "4e", 0.4166, 0.0727, 0.2639], ["P", "4e", 0.0557, 0.7196, 0.0117]], "relaxed_in": "r²SCAN+rVV10", "starting_structure": "a calculated one from the Alexandria database"}, "ground_state": {"method": "r²SCAN+rVV10", "program": "dft", "energy_above_hull_meV_per_atom": 30, "band_gap_eV": 0.91, "magnetic_order": "none"}, "notes_on_the_results": {"notes": ["The gap with spin–orbit coupling is HSE06's, less the 0.01 eV that the coupling takes from the gap in r²SCAN on this structure."]}, "run_times": {"this_property": ["HSE06 single point with band energies (20 atoms, 24 k-points, bands at 4 k-points): 35 s on 32 vCPUs (AMD EPYC).", "r²SCAN single point (20 atoms, 3×3×3 k-mesh): 18 s on 4 vCPUs (AMD EPYC).", "r²SCAN single point (20 atoms, 72 k-points): 12 s on 16 vCPUs (AMD EPYC).", "r²SCAN single point with band energies, 2 runs (20 atoms, 36 k-points): 10 s (bands at 5 k-points) and 28 s (bands at 96 k-points) on 16 vCPUs (AMD EPYC).", "r²SCAN+SOC single point with band energies (20 atoms, 24 k-points, with a search for the band edges over many further k-points): 34 s on 16 vCPUs (AMD EPYC).", "Together these used 42 vCPU-minutes.", "Of these, the runs added for a study of the band edges with spin–orbit coupling (methods run: r²SCAN, r²SCAN+SOC) used 24 vCPU-minutes.", "A calculation may also rest on runs that weren't added for it."]}}